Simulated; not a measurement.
{"material": "amorphous Si₅₁B₄₉ oxynitride with 26% N", "nominal_atomic_percent": {"B": 19.19, "N": 15.82, "O": 45.02, "Si": 19.98}, "how_its_cells_were_made": "The learned potential PET-MAD-S 1.6 cooled 6 melts of about 101 atoms (starting temperature 4000 to 4400 K) at 110 to 120 K/ps, with its pressure corrected to DFT's, to 45% of their starting temperature, and then to 300 K in a few ps. VASP, in r²SCAN+rVV10 without spin, then relaxed each glass's atoms and volume at 0 K. Springs kept the hot anions from pairing. So fast a quench leaves more disorder than a real glass has, and the composition may really crystallise or unmix.", "caution": "Some of these results are doubtful; see the notes after them.", "cell": "Number 3 of 6. One cell's values scatter about the glass's.", "atoms_in_the_cell": {"B": 18, "N": 16, "O": 45, "Si": 21}, "structure": {"method": "A learned potential's quench, last relaxed in r²SCAN+rVV10 by our DFT code.", "cubic_cell_side_angstrom": 10.98, "positions_angstrom": {"B": [[3.35, 0.37, 9.36], [6.9, 6.4, 4.1], [8.22, 10.96, 5.3], [4.82, 5.21, 8.28], [3.07, 8.99, 4.18], [3.78, 3.84, 6.55], [8.88, 6.14, 5.34], [3.94, 9.12, 8.69], [2.12, 7.2, 2.98], [2.78, 1.6, 5.44], [4.79, 6.0, 6.05], [2.43, 9.41, 10.54], [4.07, 2.85, 8.92], [5.03, 7.77, 4.14], [5.4, 1.55, 1.02], [10.11, 6.09, 7.31], [9.23, 2.21, 2.6], [5.31, 8.12, 6.72]], "N": [[2.48, 10.87, 10.41], [4.3, 3.89, 7.91], [8.85, 1.0, 5.77], [8.44, 2.87, 3.63], [5.93, 7.09, 3.25], [3.3, 1.67, 8.7], [4.51, 5.76, 9.55], [4.32, 1.56, 1.72], [4.95, 7.32, 5.53], [1.86, 0.73, 6.26], [2.87, 2.79, 6.24], [6.58, 6.3, 0.47], [10.2, 7.03, 8.44], [3.97, 4.92, 5.6], [7.92, 7.1, 4.81], [10.33, 1.62, 3.34]], "O": [[10.4, 3.22, 5.63], [8.5, 10.03, 0.12], [5.74, 2.84, 3.58], [4.41, 3.18, 10.24], [4.2, 10.46, 8.72], [4.93, 7.96, 0.82], [7.62, 8.51, 1.88], [2.13, 8.52, 3.29], [3.49, 1.34, 4.31], [7.66, 3.68, 10.45], [4.38, 8.92, 3.79], [9.51, 9.8, 8.7], [1.37, 4.69, 4.54], [7.41, 4.35, 1.86], [5.44, 5.91, 7.28], [7.63, 9.89, 4.87], [6.9, 5.05, 4.31], [1.63, 8.84, 0.5], [3.88, 5.44, 0.86], [8.61, 1.25, 9.76], [0.95, 2.28, 10.91], [10.84, 0.0, 10.5], [3.1, 8.6, 9.65], [1.19, 6.75, 2.11], [8.88, 5.93, 6.7], [2.12, 4.35, 9.97], [0.57, 9.33, 7.04], [0.85, 2.55, 8.28], [6.58, 8.62, 6.84], [10.6, 4.41, 9.52], [8.96, 2.08, 1.25], [9.65, 10.17, 2.53], [4.4, 8.32, 7.71], [3.32, 3.7, 3.19], [9.86, 5.59, 4.56], [9.06, 5.82, 10.92], [6.52, 1.46, 0.36], [3.03, 6.37, 3.57], [2.67, 9.39, 5.4], [1.06, 0.28, 1.82], [0.62, 6.57, 10.64], [0.44, 10.37, 4.42], [10.13, 8.13, 1.06], [9.23, 8.6, 6.46], [0.23, 5.48, 6.78]], "Si": [[1.13, 0.68, 0.24], [9.36, 10.79, 9.96], [10.19, 8.68, 7.76], [7.71, 5.04, 0.41], [10.94, 0.08, 3.02], [0.86, 3.37, 9.69], [0.01, 4.69, 5.36], [4.94, 6.48, 0.05], [1.29, 10.17, 5.81], [9.52, 2.16, 4.78], [7.96, 2.16, 10.95], [7.79, 8.49, 5.76], [4.22, 2.34, 3.19], [10.31, 5.99, 9.88], [8.99, 9.21, 1.42], [0.66, 7.61, 0.86], [3.61, 4.59, 10.48], [2.1, 1.89, 7.48], [6.34, 7.56, 1.66], [2.93, 4.88, 4.21], [7.05, 3.76, 3.34]]}}, "density": {"method": "The volume that VASP's r²SCAN+rVV10 gave after the learned potential's quench.", "known_error": "It was 4% from the measured density (root mean square) in 45 oxide glasses and dense films.", "g_per_cm3": 2.17}, "thermal_conductivity": {"method": "Calculated by the harmonic theory of Allen and Feldman, in r²SCAN+rVV10 without spin, by our plane-wave PAW DFT code. That relaxed the cell's atoms again at its volume, to 0.003 eV/Å, and found its force constants by perturbation theory, at 500 eV and Γ. They were interpolated to 4×4×4 wavevectors, with the long-ranged forces of the Born charges. A mode's diffusivity sums its couplings to the others by the heat flux, and we gave that sum's delta function a Gaussian's standard deviation of 1.9 meV, which is four spacings of the lower half of the modes. The modes have Bose–Einstein statistics, and the structure is frozen at every temperature. Anharmonicity, the long free paths of sound waves, any electrons' heat and a film's interfaces are left out.", "known_error": "It usually reads low, and it failed its check on films. For about 55 bulk oxide glasses at room temperature, it gave a median 0.8 of the measured value, and 0.65 to 1.1 for eight in ten. About a quarter of those were measured as diffusivities, which we multiplied by our own heat capacities. For 19 oxide and nitride films the median was 0.8 too, but that range was 0.5 to 1.6, and it predicted the changes between one laboratory's films no better than assuming none. In–Zn and In–Ga–Zn oxides read 0.45 to 0.75, and no oxide of Hf or Zr could be checked. Other temperatures are nearly unchecked, and the cold values can be much lower still, as Si₃N₄'s was at 100 K.", "at_300_k_w_per_m_k": 0.843, "along_x_y_and_z_at_300_k_w_per_m_k": [0.828, 0.892, 0.811], "by_temperature_w_per_m_k": {"100 K": 0.382, "150 K": 0.548, "200 K": 0.673, "250 K": 0.769, "300 K": 0.843, "400 K": 0.95, "500 K": 1.02, "600 K": 1.07}}, "dielectric_response": {"method": "Perturbation theory in r²SCAN+rVV10 by our DFT code, on a shifted 2×2×2 mesh, with the ions' part from the harmonic modes at Γ. One soft mode can dominate that part in a cell.", "known_error": "These weren't themselves checked against measurements. In 356 oxide cells both constants were a median 2% above those of a method in VASP, whose static constant erred by about 25% against measured oxides. That one was 1.6 to 1.8 times too high for five of nine films with much La or Zr, and only 0.4 to 0.6 of the four highest measured constants, those of Nb₂O₅, SrTa₂O₆, LaLuO₃ and a bismuth borate.", "electronic_dielectric_constant": 2.45, "static_dielectric_constant": 4.16, "mean_born_charges_e": {"B": 2.02, "N": -1.89, "O": -1.66, "Si": 3.26}}, "notes_on_the_results": {"caution": ["In this cell, as last relaxed in r²SCAN+rVV10 by our DFT code, boron has only two neighbours within 2 Å at 2 of 18 sites. The learned potential's fast quench often leaves such atoms, which a real glass needn't have. In r²SCAN+rVV10, cells with them typically have a harmonic mode at 1,800 to 2,100 cm⁻¹, which cells without them lack."]}, "run_times": ["r²SCAN+rVV10 relaxation, perturbation theory with a field and Allen–Feldman sums in our DFT code (100 atoms): 391 s on 16 vCPUs (AMD EPYC)."]}